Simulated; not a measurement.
{"formula": "SrMg7Al5", "space_group": "Imm2", "property": "plasma frequency and Fermi velocity", "method": {"name": "r²SCAN", "program": "The DFT code and BoltzTraP2 26.3.1", "known_error": "In our tests on 28 metals, its plasma frequencies missed the measured ones by 13% in the median and were mostly too high, most of all in the magnets Fe and FeSn, at 1.7 and 2.6 times the measured."}, "notes": ["BoltzTraP2 interpolated the bands from 2272 irreducible k-points. The sums over the Fermi surface are at 300 K, without spin–orbit coupling. The plasma frequency is Drude's, unscreened. All electrons are taken to have one mean free path λ, which isn't calculated. Correlations that make electrons heavier are left out."], "structure": {"cell": {"a": 5.61, "b": 9.908, "c": 9.991}, "sites": [["Sr", "2a", 0, 0, 0], ["Mg", "2a", 0, 0, 0.3475], ["Mg", "2a", 0, 0, 0.6423], ["Mg", "2b", 0, 0.5, 0.2715], ["Mg", "4d", 0, 0.2877, 0.4955], ["Mg", "4d", 0, 0.3526, 0.9929], ["Al", "2b", 0, 0.5, 0.7169], ["Al", "8e", 0.2498, 0.2545, 0.7448]], "relaxed_in": "r²SCAN", "starting_structure": "a calculated one from the Alexandria database"}, "values": {"plasma_frequency_eV": 4.94, "rms_fermi_velocity_1e5_m_per_s": 7.24, "resistivity_times_mean_free_path_1e-16_ohm_m2": 15.5, "lowest_plasma_frequency_eV": 4.14, "highest_plasma_frequency_eV": 5.78, "resistivity_times_mean_free_path_along_best_axis_1e-16_ohm_m2": 12.1, "resistivity_times_mean_free_path_along_worst_axis_1e-16_ohm_m2": 20.0}, "ground_state": {"method": "r²SCAN", "program": "dft", "energy_above_hull_meV_per_atom": 21, "magnetic_order": "none"}, "notes_on_the_results": {"notes": ["The plasma frequency is 5.78 eV along a, 4.77 along b and 4.14 along c, with a root mean square of 4.94. On their own k-mesh, these sums have 0.38 states per eV and atom at the Fermi level.", "The resistivity times λ is 12.1 × 10⁻¹⁶ Ω m² along a, 16.3 along b and 20.0 along c, with a harmonic mean of 15.5."]}, "run_times": {"this_property": ["r²SCAN single point with band energies, 10 runs (13 atoms, 160 k-points): from 10 s (bands at 54 k-points) to 43 s (bands at 1,136 k-points) on 16 vCPUs (AMD EPYC), summing to 4.7 min.", "BoltzTraP2, band interpolation and Boltzmann transport, 5 runs (13 atoms): from 4 s (6 bands, 54 irreducible k-points) to 40 s (7 bands, 2,272 irreducible k-points) on 4 vCPUs (AMD EPYC), summing to 70 s.", "Together these used 80 vCPU-minutes."]}}